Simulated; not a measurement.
{"formula": "Ni2Pd5Au5", "space_group": "C2/m", "property": "Mössbauer parameters", "of": {"nucleus": "197Au"}, "method": {"name": "r²SCAN", "program": "dft", "known_error": "Those of linear gold(I) were 11 to 38% too small, and those of square-planar gold(III) up to 1.9 mm/s off, most of all where the measured one is near zero. These runs use the DFT code's usual PAW data, as the ground state did."}, "notes": ["The hyperfine field rests on the calculated magnetic order, leaves out its orbital and dipolar parts, which can be as large, and isn't given as a value. It has hardly been tested at this nucleus, and may be several times off.", "Spin–orbit coupling is left out, which can move the gradients at and beside Au. In our tests it moved some heavy elements' by next to nothing, and Bi's in Bi₂Se₃ by over half.", "The gradients are those of the magnetic state, whose order, uneven filling of the orbitals or slight distortion can give a site a gradient or an asymmetry that the structure's symmetry forbids.", "The remaining notes are on the crystal's structure and ground state.", "r²SCAN can give a metal moments that are too large, or that the real one lacks, and can choose the wrong order."], "caution": "Some of these results are doubtful; see the notes after them.", "structure": {"cell": {"a": 12.067, "b": 3.922, "c": 8.789, "beta": 117.28}, "sites": [["Ni", "4i", 0.3323, 0, 0.0028], ["Pd", "2a", 0, 0, 0], ["Pd", "4i", 0.0904, 0, 0.7665], ["Pd", "4i", 0.1671, 0, 0.5006], ["Au", "2d", 0, 0.5, 0.5], ["Au", "4i", 0.2483, 0, 0.2336], ["Au", "4i", 0.419, 0, 0.7566]], "relaxed_in": "r²SCAN", "starting_structure": "a calculated one from the Alexandria database"}, "values": {"sites": {"Au1": {"isomer_shift_mm_per_s": null, "quadrupole_splitting_mm_per_s": -0.27, "Vzz_1e21_V_per_m2": -2.36, "asymmetry": 0.67, "Vzz_axis": "at 45° to its shortest bond (to Pd)", "contact_hyperfine_field_T": null}, "Au2": {"isomer_shift_mm_per_s": null, "quadrupole_splitting_mm_per_s": -0.39, "Vzz_1e21_V_per_m2": -3.66, "asymmetry": 0.05, "Vzz_axis": "at 51° to its shortest bond (to Ni)", "contact_hyperfine_field_T": null}, "Au3": {"isomer_shift_mm_per_s": null, "quadrupole_splitting_mm_per_s": 0.5, "Vzz_1e21_V_per_m2": 4.4, "asymmetry": 0.65, "Vzz_axis": "at 85° to its shortest bond (to Pd)", "contact_hyperfine_field_T": null}}}, "ground_state": {"method": "r²SCAN", "program": "dft", "energy_above_hull_meV_per_atom": 56, "magnetic_order": "ferromagnetic", "kind_of_order_is_decided_in_this_method": false}, "notes_on_the_results": {"notes": ["The parameters are for atoms at rest. Velocities are for the γ ray of 77.3 keV. The splitting has the sign of eQVzz, for the ground level's tabulated quadrupole moment Q of +547 mb (Stone, IAEA, INDC(NDS)-0833, 2021). A site's number counts its element's sites in the structure's order.", "At Au1 the isomer shift comes out as +0.52 mm/s.", "At Au1, a coarser mesh of k-points changes the quadrupole splitting by 0.02 mm/s.", "At Au1 the calculation gives a contact hyperfine field of −27.9 T, counted as positive along the crystal's net spin moment.", "At Au2 the isomer shift comes out as +1.24 mm/s.", "At Au2, a coarser mesh of k-points changes the quadrupole splitting by 0.02 mm/s.", "At Au2 the calculation gives a contact hyperfine field of −32.6 T, counted as positive along the crystal's net spin moment.", "At Au3 the isomer shift comes out as +0.93 mm/s.", "At Au3 the calculation gives a contact hyperfine field of −12.9 T, counted as positive along the crystal's net spin moment.", "By Löwdin's projections in the DFT code, Au1's d orbitals hold 9.74 electrons, and dxy + dx²−y² − (dxz + dyz)/2 − dz² is +0.01, with z along the axis of Vzz; Au2's d orbitals hold 9.71 electrons, and dxy + dx²−y² − (dxz + dyz)/2 − dz² is −0.01, with z along the axis of Vzz; Au3's d orbitals hold 9.73 electrons, and dxy + dx²−y² − (dxz + dyz)/2 − dz² is +0.01, with z along the axis of Vzz. These counts move charge from anions to cations, so they compare only between sites with like neighbours, and to about 0.03 electron. A positive imbalance makes Vzz more positive, but uneven p orbitals, which aren't counted, often outweigh it.", "The isomer shift is against a source in Pt, from the density at the nucleus by a straight line that is fitted to the measured shifts of 12 sites. It misses those by nearly a fifth of their range, so the shift isn't given as a value.", "The remaining notes are on the crystal's structure and ground state.", "The magnetic order is undecided, since the lowest states are too close to rank with confidence."]}, "run_times": {"this_property": ["r²SCAN single point with electric field gradients (12 atoms, 1,120 k-points, spin-polarised): 5.3 min on 16 vCPUs (Intel Xeon).", "r²SCAN single point with electric field gradients on a coarser k-mesh as a check (12 atoms, 525 k-points, spin-polarised): 2.1 min on 16 vCPUs (Intel Xeon).", "r²SCAN single point, with its SCF unconverged (12 atoms, 640 k-points, spin-polarised): 6.4 min on 16 vCPUs (Intel Xeon).", "r²SCAN single point (12 atoms, 640 k-points, spin-polarised): 7.2 min on 32 vCPUs (Intel Xeon).", "Together these used 7.5 vCPU-hours."]}}